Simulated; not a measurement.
{"formula": "GeSi", "space_group": "Pmma", "property": "dielectric response", "method": {"name": "r²SCAN perturbation theory, at 0 K", "program": "dft", "known_error": "In our tests against measurements, in r²SCAN, electronic permittivities of main-group and closed-shell compounds were typically 4% too high (65 crystals), and static ones under 20 were 4% off (85, mostly measured at room temperature)."}, "notes": ["In our tests on crystals that have gaps under 1.5 eV and no Pb or Bi, the electronic permittivity was up to 40% off.", "The indices and the reflectance, at normal incidence, hold well below the gap and above the vibrations, and the polarisability is by Clausius and Mossotti's relation. A single permittivity is a mean over directions, and the single index and the reflectance follow from the mean electronic permittivity. The principal indices are listed lowest first, and the birefringence is their spread.", "Tensors have x along a and y in the plane of a and b, and a Born tensor is that of the atom at its site's listed position, with a row for each direction of the field.", "The listed frequencies are harmonic, at Γ and transverse, with each degenerate set given once. Stability away from Γ wasn't calculated."], "caution": "Some of these results are doubtful; see the notes after them.", "values": {"static_permittivity": 13.4, "electronic_permittivity": 13.4, "ionic_permittivity": 0.02, "refractive_index": 3.66, "principal_refractive_indices": [3.651, 3.66, 3.669], "birefringence": 0.018, "reflectance_below_the_gap": 0.326, "electronic_polarisability_Å3_per_formula_unit": 8.21, "static_permittivity_tensor": [[13.4, 0, 0], [0, 13.5, 0], [0, 0, 13.3]], "electronic_permittivity_tensor": [[13.4, 0, 0], [0, 13.5, 0], [0, 0, 13.3]], "born_charges_e": [{"site": "Ge", "mean": 0.05, "tensor": [[0.1, 0, 0], [0, -0.05, 0], [0, 0, 0.1]]}, {"site": "Si", "mean": -0.05, "tensor": [[-0.1, 0, 0], [0, 0.05, 0], [0, 0, -0.1]]}], "infrared_active_frequencies_cm-1": [121, 331, 371], "permittivity_that_each_adds": [0.01, 0.0, 0.0], "other_optical_frequencies_cm-1": [109, 269, 283, 422, 461, 486], "highest_polar_longitudinal_frequency_cm-1": 371}, "measured": ["Measured on Si0.5Ge0.5 (diamond-type random alloy, Fd-3m): highest zone-centre phonon 490 cm⁻¹ (film, 300 K, Raman scattering)."], "structure": {"cell": {"a": 3.922, "b": 3.927, "c": 5.549}, "sites": [["Ge", "2e", 0.25, 0, 0.1306], ["Si", "2f", 0.25, 0.5, 0.38]], "relaxed_in": "r²SCAN", "starting_structure": "a calculated one from the Alexandria database"}, "ground_state": {"method": "r²SCAN", "program": "dft", "energy_above_hull_meV_per_atom": 10, "magnetic_order": "none"}, "notes_on_the_results": {"notes": ["The k-mesh may be coarse for the vibrations. It wasn't refined further, since a small error in their forces would change the static permittivity by under 4%.", "The least direct gap is only 0.80 eV in r²SCAN, whose gaps are usually too narrow, so the electronic permittivity and the figures that grow with it may be too large. In our tests r²SCAN's ε∞ was 7% above measurement in GaAs, but 29% in Cu₂O, whose band edge has d states.", "The lowest optical vibration's kinetic energy is 77% Ge and 23% Si, and the highest one's 99% Si.", "The structure's symmetry forbids piezoelectricity.", "The remaining notes are on the crystal's structure and ground state.", "At its size, the gap in r²SCAN is typically 20 to 40% too narrow, by our tests, and can be under half the real one."]}, "run_times": {"this_property": ["r²SCAN DFPT Γ-point phonons, permittivity and Born charges with their ground state (4 atoms, 240 k-points, 1,470-point k-mesh for the density and further k-points of its own for the field's response): 20 s on 16 vCPUs (AMD EPYC)."]}}